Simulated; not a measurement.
{"material": "amorphous Hf₀.₆Si₀.₄O₂ on GaSb", "family": "amorphous insulators on silicon, germanium and other cubic channels", "design": {"channel": "GaSb", "host": "Hf", "guest": "Si", "share": 0.4, "nitrogen": 0}, "what": "one cell of amorphous Hf₀.₆Si₀.₄O₂", "formula": "Hf21O70Si14", "method": "Quenched from the melt with the learned potential PET-MAD, which also gave the vibrations, and relaxed with its cell in r²SCAN (our DFT code). The gap with vibrations is from one snapshot, so its difference from the gap at rest is noisy. A gap is at Γ. It passes over one filled level for every 20 anions, and up to as many empty ones that are spread over fewer than ten atoms. The optical permittivity is from r²SCAN in VASP.", "check_against_measurements": {"summary": "This method failed its check, against internal photoemission from one group on 12 channels and photoemission from seven groups on silicon. Between channels, a change in the insulator's conduction edge over the channel's valence edge was 0.68 eV off (root mean square), where 0.5 was allowed and predicting no change gives 0.70. A change of insulator was 0.69 eV off for electrons, against 0.64, and 0.87 for holes, against 0.92. Without silica, both were about twice as far off as predicting no change. Against internal photoemission, the conduction edges of insulators other than silica lay 0.5 eV too low on silicon, on average, and 0.5 eV too high on germanium. Barriers for holes were 0.7 eV too high on average, and Al₂O₃'s and HfO₂'s on silicon 0.9 to 2.3 eV too high. Nine of the alloy channels weren't compared, SiGe among them. The channel's gap, which the barrier for electrons subtracts, is unchecked, as are the density, the permittivity and the bonds.", "properties": {}}, "caveats": ["By our own rule, a cell is partly crystallised if its cations' strongest Bragg peak is over half a perfect crystal's. Glassy ones have 0.15 to 0.4 of it, and some lie between.", "The hybrid's gaps of these glasses can miss those of real films by about 2 eV either way. Silica's is 9.9 eV against a measured 8.9 (Afanas'ev and Stesmans, 2000)."], "quench_ps": 13.8, "partly_crystallised": false, "density_g_cm3": 5.959, "optical_permittivity_zz": 3.141, "gap_ev": {"r2scan": 4.895, "hse06": 6.016, "dielectric_dependent_pbe0": 7.452, "dielectric_dependent_pbe0_with_vibrations": 7.07}, "cations": {"Hf": {"anions_around": 6.095, "median_bond_angstrom": 2.088}, "Si": {"anions_around": 4.071, "median_bond_angstrom": 1.629}}, "largest_force_left_ev_angstrom": 0.031, "structure_from_learned_potential": {"lattice_angstrom": [[11.391, 0.0, 0.0], [0.0, 11.391, 0.0], [0.0, 0.0, 11.391]], "sites_fractional": [["O", 0.4355, 0.3436, 0.5731], ["Hf", 0.9158, 0.1702, 0.8683], ["Si", 0.421, 0.3893, 0.2479], ["O", 0.6315, 0.1316, 0.9568], ["Hf", 0.8681, 0.3628, 0.6531], ["Hf", 0.5987, 0.0656, 0.5263], ["O", 0.0214, 0.6276, 0.9032], ["O", 0.691, 0.5878, 0.2174], ["O", 0.627, 0.9015, 0.8751], ["O", 0.0447, 0.0439, 0.1732], ["O", 0.6618, 0.2274, 0.1677], ["O", 0.7248, 0.5476, 0.8634], ["O", 0.1586, 0.2401, 0.2569], ["Si", 0.6975, 0.0046, 0.9389], ["O", 0.5416, 0.8965, 0.5151], ["Si", 0.1542, 0.3754, 0.1901], ["Hf", 0.802, 0.7182, 0.3007], ["Si", 0.1435, 0.1167, 0.4921], ["Hf", 0.5172, 0.6427, 0.1667], ["Hf", 0.5583, 0.7196, 0.5001], ["O", 0.5289, 0.8363, 0.135], ["O", 0.4914, 0.6978, 0.8075], ["O", 0.8304, 0.7442, 0.9269], ["O", 0.88, 0.6921, 0.1548], ["O", 0.8199, 0.0295, 0.8704], ["Hf", 0.6534, 0.7308, 0.8475], ["Si", 0.4872, 0.4505, 0.6501], ["O", 0.2942, 0.2847, 0.7591], ["O", 0.3484, 0.8811, 0.3365], ["Si", 0.5594, 0.1732, 0.2502], ["O", 0.8992, 0.7937, 0.4361], ["O", 0.0349, 0.8578, 0.8426], ["O", 0.012, 0.7193, 0.6258], ["O", 0.5518, 0.5437, 0.5648], ["O", 0.0547, 0.4202, 0.2919], ["Si", 0.1588, 0.1011, 0.2375], ["O", 0.892, 0.4645, 0.046], ["Hf", 0.174, 0.6978, 0.1181], ["Si", 0.9345, 0.4489, 0.3669], ["O", 0.1831, 0.6946, 0.7439], ["O", 0.6151, 0.6652, 0.0173], ["O", 0.7225, 0.9625, 0.0753], ["O", 0.7236, 0.634, 0.4527], ["Si", 0.2561, 0.418, 0.7474], ["Hf", 0.1173, 0.8718, 0.6811], ["O", 0.3896, 0.7288, 0.5481], ["O", 0.3653, 0.5101, 0.7075], ["O", 0.3053, 0.8815, 0.7002], ["O", 0.561, 0.4142, 0.7643], ["Hf", 0.0583, 0.5687, 0.7315], ["O", 0.7054, 0.8648, 0.2818], ["O", 0.1718, 0.5777, 0.455], ["O", 0.1481, 0.5216, 0.1158], ["O", 0.4396, 0.2482, 0.2232], ["O", 0.1711, 0.837, 0.5102], ["Hf", 0.0439, 0.4455, 0.9712], ["O", 0.1608, 0.4429, 0.6392], ["Hf", 0.365, 0.896, 0.1717], ["Si", 0.9099, 0.0754, 0.5871], ["O", 0.7023, 0.7445, 0.6664], ["O", 0.0311, 0.8077, 0.0499], ["O", 0.5114, 0.4164, 0.3536], ["Hf", 0.7801, 0.5938, 0.0537], ["O", 0.2137, 0.2426, 0.5082], ["O", 0.1228, 0.7543, 0.2659], ["O", 0.1181, 0.3191, 0.063], ["O", 0.73, 0.3747, 0.5505], ["O", 0.0016, 0.1269, 0.4875], ["O", 0.1801, 0.0513, 0.3706], ["O", 0.6035, 0.1679, 0.3835], ["Hf", 0.3395, 0.9135, 0.5057], ["Si", 0.6328, 0.9256, 0.1775], ["Hf", 0.1637, 0.4081, 0.4527], ["O", 0.8359, 0.2273, 0.0103], ["O", 0.5374, 0.0338, 0.2093], ["O", 0.9851, 0.3877, 0.4902], ["O", 0.0625, 0.0957, 0.9153], ["O", 0.768, 0.3227, 0.7921], ["O", 0.936, 0.5904, 0.3848], ["O", 0.4511, 0.4809, 0.145], ["O", 0.918, 0.187, 0.6832], ["O", 0.2453, 0.8555, 0.0382], ["O", 0.3451, 0.7076, 0.1596], ["Hf", 0.1093, 0.9735, 0.0293], ["Hf", 0.6642, 0.4611, 0.417], ["Hf", 0.0757, 0.7189, 0.4253], ["Si", 0.675, 0.415, 0.8493], ["O", 0.5243, 0.6831, 0.3403], ["O", 0.2009, 0.0429, 0.6008], ["O", 0.8912, 0.5419, 0.6554], ["O", 0.1912, 0.4844, 0.8536], ["O", 0.2585, 0.0469, 0.1467], ["O", 0.4059, 0.0764, 0.4927], ["Hf", 0.3721, 0.1909, 0.6258], ["Hf", 0.3514, 0.7135, 0.7157], ["O", 0.775, 0.0602, 0.5494], ["O", 0.2771, 0.4111, 0.2791], ["Hf", 0.8412, 0.6965, 0.5783], ["O", 0.5312, 0.1377, 0.6671], ["Si", 0.6957, 0.2384, 0.0302], ["Si", 0.9711, 0.7631, 0.927], ["O", 0.8083, 0.4069, 0.3279], ["O", 0.9876, 0.3942, 0.8067], ["O", 0.6467, 0.3644, 0.9808], ["O", 0.9698, 0.9606, 0.6405]]}, "structure_after_r2scan": {"lattice_angstrom": [[11.451, -0.069, -0.122], [-0.069, 11.198, 0.238], [-0.122, 0.238, 11.441]], "sites_fractional": [["O", 0.4255, 0.3412, 0.576], ["Hf", 0.9215, 0.1825, 0.8672], ["Si", 0.4198, 0.3877, 0.2465], ["O", 0.6324, 0.136, 0.9534], ["Hf", 0.8602, 0.3635, 0.6438], ["Hf", 0.5928, 0.0692, 0.5297], ["O", 0.02, 0.6215, 0.8981], ["O", 0.6934, 0.5837, 0.2246], ["O", 0.6283, 0.9053, 0.8708], ["O", 0.0429, 0.0351, 0.1937], ["O", 0.6647, 0.2272, 0.165], ["O", 0.7227, 0.5535, 0.8584], ["O", 0.1534, 0.2361, 0.2727], ["Si", 0.7, 0.0101, 0.9324], ["O", 0.5415, 0.8991, 0.5109], ["Si", 0.1551, 0.3732, 0.1987], ["Hf", 0.8058, 0.7243, 0.3002], ["Si", 0.1357, 0.1165, 0.5031], ["Hf", 0.5204, 0.6445, 0.1668], ["Hf", 0.5634, 0.7195, 0.5025], ["O", 0.5332, 0.8361, 0.131], ["O", 0.4929, 0.6977, 0.8038], ["O", 0.8319, 0.742, 0.925], ["O", 0.8715, 0.7047, 0.1509], ["O", 0.8185, 0.0393, 0.8637], ["Hf", 0.6541, 0.7335, 0.8433], ["Si", 0.4815, 0.4483, 0.6491], ["O", 0.2945, 0.2778, 0.7678], ["O", 0.3573, 0.8808, 0.3302], ["Si", 0.5589, 0.1735, 0.2431], ["O", 0.9072, 0.7971, 0.4298], ["O", 0.0279, 0.8491, 0.8248], ["O", 0.0225, 0.7119, 0.6143], ["O", 0.5495, 0.5425, 0.5639], ["O", 0.056, 0.4189, 0.2959], ["Si", 0.1573, 0.0958, 0.2552], ["O", 0.8968, 0.469, 0.0527], ["Hf", 0.1811, 0.6987, 0.1181], ["Si", 0.934, 0.4493, 0.3623], ["O", 0.1864, 0.6955, 0.746], ["O", 0.6168, 0.6639, 0.0175], ["O", 0.7256, 0.9639, 0.0706], ["O", 0.7332, 0.6419, 0.4595], ["Si", 0.2538, 0.4122, 0.753], ["Hf", 0.1181, 0.8714, 0.6751], ["O", 0.3939, 0.7261, 0.5445], ["O", 0.3611, 0.5073, 0.7062], ["O", 0.3121, 0.8825, 0.6875], ["O", 0.556, 0.4124, 0.7653], ["Hf", 0.0612, 0.5687, 0.7314], ["O", 0.7047, 0.8699, 0.2825], ["O", 0.1777, 0.5788, 0.4559], ["O", 0.1504, 0.5213, 0.1195], ["O", 0.4394, 0.2481, 0.2144], ["O", 0.1737, 0.839, 0.5057], ["Hf", 0.0432, 0.4398, 0.9764], ["O", 0.1544, 0.4377, 0.6456], ["Hf", 0.372, 0.9033, 0.1671], ["Si", 0.9029, 0.0715, 0.5853], ["O", 0.702, 0.7502, 0.6629], ["O", 0.0374, 0.8034, 0.04], ["O", 0.5128, 0.4096, 0.3516], ["Hf", 0.7799, 0.5936, 0.0565], ["O", 0.2107, 0.2413, 0.517], ["O", 0.1293, 0.7572, 0.2608], ["O", 0.1211, 0.3147, 0.0742], ["O", 0.728, 0.3806, 0.54], ["O", 0.9953, 0.1271, 0.4861], ["O", 0.1834, 0.0457, 0.3906], ["O", 0.5955, 0.162, 0.3781], ["Hf", 0.3421, 0.9095, 0.4965], ["Si", 0.6357, 0.9284, 0.1718], ["Hf", 0.1606, 0.4077, 0.4599], ["O", 0.8391, 0.2273, 0.0095], ["O", 0.5368, 0.0346, 0.1974], ["O", 0.9822, 0.3923, 0.4916], ["O", 0.0597, 0.0948, 0.9266], ["O", 0.7648, 0.3294, 0.7859], ["O", 0.9402, 0.5934, 0.3703], ["O", 0.4485, 0.4841, 0.143], ["O", 0.9144, 0.1831, 0.6793], ["O", 0.2476, 0.8672, 0.0394], ["O", 0.3507, 0.7117, 0.1597], ["Hf", 0.1069, 0.9782, 0.0478], ["Hf", 0.6633, 0.4752, 0.4016], ["Hf", 0.0794, 0.7197, 0.4203], ["Si", 0.6743, 0.4187, 0.8447], ["O", 0.5351, 0.6689, 0.3443], ["O", 0.1783, 0.047, 0.6231], ["O", 0.8913, 0.5438, 0.6598], ["O", 0.1898, 0.4781, 0.8561], ["O", 0.2534, 0.0497, 0.1617], ["O", 0.3978, 0.0784, 0.5019], ["Hf", 0.3689, 0.1838, 0.6381], ["Hf", 0.3531, 0.7115, 0.7108], ["O", 0.7673, 0.0628, 0.5477], ["O", 0.2796, 0.4072, 0.2814], ["Hf", 0.8468, 0.7122, 0.5817], ["O", 0.53, 0.136, 0.6724], ["Si", 0.7004, 0.2389, 0.0285], ["Si", 0.972, 0.7591, 0.9202], ["O", 0.8075, 0.4063, 0.3258], ["O", 0.9874, 0.3672, 0.824], ["O", 0.6536, 0.3694, 0.9793], ["O", 0.9544, 0.9425, 0.6259]]}, "run_times": ["r²SCAN and HSE06 on the channel's crystal in our DFT code (8 atoms): 64 s on 16 vCPUs (AMD EPYC).", "melt, quench and vibrations of the glass with PET-MAD, 6 runs (105 atoms): 1,187 to 1,259 s each on 4 vCPUs (Intel Xeon).", "r²SCAN relaxation of the glass in our DFT code, 6 runs (105 atoms): 178 to 429 s each on 16 vCPUs (AMD EPYC, Intel Xeon).", "levels of the glass in our DFT code, once with HSE06 and twice with dielectric-dependent PBE0, 6 runs (105 atoms): 356 to 573 s each on 16 vCPUs (AMD EPYC, Intel Xeon).", "melt and quench of the insulator on the channel with PET-MAD, 10 runs (259 atoms): 1,084 to 1,282 s each on 16 vCPUs (AMD EPYC).", "r²SCAN relaxation of the stack in our DFT code, 10 runs (259 atoms): 357 to 1,014 s each on 16 vCPUs (AMD EPYC, Intel Xeon)."]}